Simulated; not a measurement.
{"formula": "Y3RhSe2", "space_group": "Immm", "property": "plasma frequency and Fermi velocity", "method": {"name": "r²SCAN", "program": "The DFT code and BoltzTraP2 26.3.1", "known_error": "In our tests on 28 metals, its plasma frequencies missed the measured ones by 13% in the median and were mostly too high, most of all in the magnets Fe and FeSn, at 1.7 and 2.6 times the measured."}, "notes": ["BoltzTraP2 interpolated the bands from 852 irreducible k-points. The sums over the Fermi surface are at 300 K, without spin–orbit coupling. The plasma frequency is Drude's, unscreened. All electrons are taken to have one mean free path λ, which isn't calculated. Correlations that make electrons heavier are left out.", "These are the figures of the magnetic order that is given, and can change much with that order."], "caution": "The crystal's structure or ground state is in some doubt; see the notes after the results.", "structure": {"cell": {"a": 3.967, "b": 5.831, "c": 12.571}, "sites": [["Y", "2a", 0, 0, 0], ["Y", "4i", 0, 0, 0.3511], ["Rh", "2d", 0.5, 0, 0.5], ["Se", "4j", 0.5, 0, 0.1731]], "relaxed_in": "r²SCAN", "starting_structure": "a calculated one from the Alexandria database"}, "values": {"plasma_frequency_eV": 2.46, "rms_fermi_velocity_1e5_m_per_s": 3.33, "resistivity_times_mean_free_path_1e-16_ohm_m2": 29.9, "lowest_plasma_frequency_eV": 1.99, "highest_plasma_frequency_eV": 3.1, "resistivity_times_mean_free_path_along_best_axis_1e-16_ohm_m2": 21.8, "resistivity_times_mean_free_path_along_worst_axis_1e-16_ohm_m2": 39.7}, "ground_state": {"method": "r²SCAN", "program": "dft", "energy_above_hull_meV_per_atom": 59, "magnetic_order": "antiferromagnetic"}, "notes_on_the_results": {"notes": ["The plasma frequency is 3.10 eV along a, 2.14 along c and 1.99 along b, with a root mean square of 2.46. On their own k-mesh, these sums have 0.51 states per eV and atom at the Fermi level.", "The resistivity times λ is 21.8 × 10⁻¹⁶ Ω m² along a, 34.3 along b and 39.7 along c, with a harmonic mean of 29.9.", "The remaining notes are on the crystal's structure and ground state.", "Only some starts reach its moments, and DFT often gives such a metal moments that the real one lacks, so this one's may not be real."]}, "run_times": {"this_property": ["r²SCAN single point with band energies, 8 runs (12 atoms, 324 k-points, spin-polarised): from 28 s (bands at 60 k-points) to 58 s (bands at 320 k-points) on 16 vCPUs (AMD EPYC), summing to 5.8 min.", "BoltzTraP2, band interpolation and Boltzmann transport, 4 runs (12 atoms, 12 bands): from 4 s (60 irreducible k-points) to 9 s (852 irreducible k-points) on 4 vCPUs (AMD EPYC), summing to 22 s.", "Together these used 95 vCPU-minutes."]}}